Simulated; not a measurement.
{"formula": "BiIn3Te6", "space_group": "P2_1/m", "property": "spin–orbit splittings at the band edges", "method": {"name": "r²SCAN with spin–orbit coupling", "program": "dft", "known_error": "In our tests on 11 semiconductors with no atom heavier than tellurium, r²SCAN's split-off energies were typically 5% under the measured ones (in Carrier and Wei, arXiv:cond-mat/0403409), while its gaps are usually too narrow, and its spin splittings have had only one test against measurement (Sakano et al., arXiv:1205.3005)."}, "notes": ["The bands, and so the gap, were made self-consistent with spin–orbit coupling, with no atom moved.", "The remaining notes are on the crystal's structure and ground state.", "Without spin–orbit coupling, the gap in r²SCAN+rVV10 of a compound of Pb, Bi or Po can be far wider than the real one, as it is in PbTe and Bi₂Te₃."], "values": {"r²SCAN_gap_without_the_coupling_eV": 0.07, "r²SCAN_gap_with_the_coupling_eV": 0.0}, "structure": {"cell": {"a": 12.458, "b": 4.265, "c": 13.889, "beta": 116.92}, "sites": [["Bi", "2e", 0.2268, 0.25, 0.2398], ["In", "2e", 0.2086, 0.25, 0.9373], ["In", "2e", 0.4576, 0.25, 0.6641], ["In", "2e", 0.8454, 0.25, 0.3108], ["Te", "2e", 0.0066, 0.25, 0.7225], ["Te", "2e", 0.2067, 0.25, 0.5665], ["Te", "2e", 0.4352, 0.25, 0.1875], ["Te", "2e", 0.6366, 0.25, 0.5903], ["Te", "2e", 0.6503, 0.25, 0.1016], ["Te", "2e", 0.8723, 0.25, 0.961]], "relaxed_in": "r²SCAN+rVV10", "starting_structure": "a calculated one from the Alexandria database"}, "ground_state": {"method": "r²SCAN+rVV10", "program": "dft", "energy_above_hull_meV_per_atom": 69, "magnetic_order": "none"}, "notes_on_the_results": {"notes": ["With the coupling any gap is under 0.05 eV in this functional, so there are no band edges to tell of.", "HSE06 with the coupling keeps a gap, of 0.14 eV."]}, "run_times": {"this_property": ["r²SCAN single point (20 atoms, 18 k-points): 22 s on 4 vCPUs (AMD EPYC).", "r²SCAN single point (20 atoms, 70 k-points): 16 s on 16 vCPUs (AMD EPYC).", "r²SCAN single point with band energies, 4 runs (20 atoms, 40 k-points): from 16 s (bands at 15 k-points) to 37 s (bands at 83 k-points) on 16 vCPUs (AMD EPYC), summing to 91 s.", "r²SCAN+SOC single point with band energies (20 atoms, 32 k-points, with a search for the band edges over many further k-points): 96 s on 16 vCPUs (AMD EPYC).", "Together these used 56 vCPU-minutes."]}}